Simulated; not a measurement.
{"formula": "AuTeSe4", "space_group": "C2/m", "property": "Bader charges", "method": {"name": "r²SCAN+rVV10, with Bader's analysis of the density", "program": "our DFT code", "known_error": "In our tests on over 100 crystals, our DFT code's and VASP's mean charges of an element differed by 0.01 e in the median, and by about 0.3 e at most, in perchlorates, where our DFT code's match a calculation with all the electrons."}, "notes": ["Sites are numbered by element in the order of the structure's list, and are given only where an element's atoms differ by 0.05 e or more.", "A Bader charge is not an oxidation state: in a salt it's usually smaller, and in an alloy it also counts how the atoms share the space.", "Our own script averages the atoms' charges, and gives any maximum of the density on a bond between two like atoms of a non-metal or metalloid to those atoms.", "Electrons between the atoms, as in an electride, count as an atom's unless the density has a maximum there.", "The values leave out spin–orbit coupling."], "structure": {"cell": {"a": 12.603, "b": 3.845, "c": 7.713, "beta": 124.34}, "sites": [["Au", "2a", 0, 0, 0], ["Te", "2d", 0, 0.5, 0.5], ["Se", "4i", 0.1712, 0, 0.7929], ["Se", "4i", 0.3497, 0, 0.7586]], "relaxed_in": "r²SCAN+rVV10", "starting_structure": "a calculated one from the Alexandria database"}, "values": {"mean_charges_e": {"Au": 0.11, "Te": 0.41, "Se": -0.13}, "charges_of_unlike_sites_e": {"Se1": -0.21, "Se2": -0.05}, "mean_basin_volumes_Å3": {"Au": 23.4, "Te": 29.3, "Se": 25.4}}, "ground_state": {"method": "r²SCAN+rVV10", "program": "our DFT code", "energy_above_hull_meV_per_atom": 104, "magnetic_order": "none"}, "run_times": {"this_property": ["Our DFT code, r²SCAN+rVV10 single point with Bader charges (6 atoms, 640 k-points): 17 s on 16 vCPUs (Intel Xeon)."]}}